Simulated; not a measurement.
{"formula": "Ac2In(SH)S4", "space_group": "Cmc2_1", "property": "relaxed structure and formation energy", "method": {"name": "r²SCAN", "program": "dft", "known_error": "On compounds other than oxides and halides in our tests, it missed measured formation enthalpies by 0.06 eV per atom and volumes by 1.6% on average."}, "notes": ["A learned potential took the relaxation's first steps, and DFT finished it. No distortion of lower symmetry was looked for, except any that an order of spins or orbitals brings, so the crystal may be unstable against one.", "The values with spin–orbit coupling rest on a further run, with no atom moved. All the others leave it out.", "The hull is built from a list of measured and predicted phases of these elements, in the same method. Most of those were relaxed by a learned potential and then loosely by DFT, which in a few left the potential's cell as it was.", "A label such as Ac1 counts that element's sites, in the structure's order.", "Our list of phases has no other structure of this formula, so none was compared.", "Actinium has no stable isotope, so this crystal is radioactive.", "The gap in r²SCAN is typically 20 to 30% too narrow, by our tests."], "values": {"formation_energy_eV_per_atom": -1.696, "energy_above_hull_meV_per_atom": 0, "cohesive_energy_eV_per_atom": 4.65, "band_gap_eV": 1.87, "gap_is_direct": true, "least_direct_gap_eV": 1.87, "density_g_per_cm3": 5.69, "volume_Å3_per_atom": 23.68, "magnetic_order": "none", "formation_energy_with_spin_orbit_eV_per_atom": -1.692, "band_gap_with_spin_orbit_eV": 1.86, "least_direct_gap_with_spin_orbit_eV": 1.86, "dimensions_of_bonding": 3, "is_polar": true, "nearest_neighbours_Å": {"H–S": 1.35, "In–S": 2.51, "Ac–S": 2.99}, "neighbours": {"In": "5 S (1 at 2.51, 3 at 2.56 and 1 at 2.70 Å) [InS₅ trigonal bipyramid]", "Ac1": "8 S at 3.02 to 3.20 Å", "Ac2": "9 S at 2.99 to 3.72 Å", "H": "1 S at 1.35 Å, facing 2 S at 3.01 Å (S–H···S 113°, beyond van der Waals contact)", "S1": "1 In at 2.70 Å and 4 Ac (2 at 3.06 and 2 at 3.13 Å)", "S2": "1 H at 1.35 Å and 4 Ac (2 at 3.16 and 2 at 3.24 Å)", "S3 and S4": "1 In at 2.51 to 2.56 Å and 3 Ac at 2.99 to 3.07 Å", "S5": "2 In at 2.56 Å (115° apart) and 3 Ac (1 at 3.20, 1 at 3.35 and 1 at 3.72 Å)"}, "lowest_mixture_of_other_formulas": [{"formula": "Ac3InS6", "space_group": "Cmc2_1", "share_of_atoms": 0.741, "formation_energy_eV_per_atom": -2.118, "structure_is_from": "Alexandria"}, {"formula": "H2S", "space_group": "Pbcm", "share_of_atoms": 0.167, "formation_energy_eV_per_atom": -0.171, "structure_is_from": "the Materials Project"}, {"formula": "In2S3", "space_group": "I4_1/amd", "share_of_atoms": 0.093, "formation_energy_eV_per_atom": -0.767, "structure_is_from": "the Materials Project"}], "energy_above_that_mixture_meV_per_atom": -27}, "structure": {"cell": {"a": 4.3, "b": 16.881, "c": 11.746}, "sites": [["In", "4a", 0, 0.095, 0], ["Ac", "4a", 0, 0.3666, 0.2102], ["Ac", "4a", 0, 0.3855, 0.8134], ["H", "4a", 0, 0.2288, 0.5103], ["S", "4a", 0, 0.0144, 0.8009], ["S", "4a", 0, 0.1492, 0.5141], ["S", "4a", 0, 0.1883, 0.1714], ["S", "4a", 0, 0.2062, 0.8576], ["S", "4a", 0, 0.4757, 0.5591]], "relaxed_in": "r²SCAN", "before_relaxation": {"source": "a calculated one from the Alexandria database", "space_group": "Cmc2_1", "cell": {"a": 4.301, "b": 16.934, "c": 11.79}, "sites": [["In", "4a", 0, 0.0958, 0], ["Ac", "4a", 0, 0.3669, 0.2093], ["Ac", "4a", 0, 0.3857, 0.8124], ["H", "4a", 0, 0.2282, 0.508], ["S", "4a", 0, 0.0144, 0.7993], ["S", "4a", 0, 0.1484, 0.5131], ["S", "4a", 0, 0.1889, 0.1726], ["S", "4a", 0, 0.2061, 0.8553], ["S", "4a", 0, 0.476, 0.5603]]}}, "notes_on_the_results": {"notes": ["Through its 5 S, In shares edges with 6 Ac, and corners with 2 In (In–S–In 115°) and 4 Ac. Through its 8 S, Ac1 shares faces with 4 Ac, edges with 2 In and 2 Ac, and corners with 3 In and 4 Ac. Through its 9 S, Ac2 shares faces with 4 Ac, edges with 4 In and 2 Ac, and corners with 1 In and 6 Ac.", "The formation energy is relative to tetragonal In, fcc Ac, H₂ molecules and orthorhombic S₈.", "No moments survive from a start with parallel spins.", "The band gap is direct, at Γ."]}, "run_times": {"relaxation_and_ground_state": ["The learned potential PET-MAD, first guess at the structure, which DFT may not use (18 atoms): 17 s on 4 vCPUs (Intel Xeon).", "r²SCAN single point, 3 runs (18 atoms): from 28 s (20 k-points) to 2.6 min (24 k-points, spin-polarised) on 4 vCPUs (Intel Xeon), summing to 4.3 min.", "r²SCAN relaxation (18 atoms, 24 k-points, 9 steps): 6.7 min on 4 vCPUs (Intel Xeon).", "r²SCAN single point with band energies (18 atoms, 24 k-points, bands at 48 k-points): 22 s on 16 vCPUs (AMD EPYC).", "r²SCAN single point with band energies (18 atoms, 24 k-points, bands at 4 k-points): 58 s on 4 vCPUs (Intel Xeon).", "r²SCAN+SOC single point with band energies (18 atoms, 20 k-points, bands at 8 k-points): 64 s on 16 vCPUs (AMD EPYC).", "Together these used 72 vCPU-minutes."]}}